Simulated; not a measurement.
{"formula": "InGaS3", "space_group": "P1", "property": "orbital make-up of the electronic states", "method": {"name": "r²SCAN+rVV10, with Löwdin's projections of the states", "program": "our DFT code", "known_error": "In our tests on 61 crystals, our DFT code and VASP agreed within 0.05 eV on a centre and 1 point on a share nine times in ten, but another choice of orbitals often changes a share by 10 to 60% of itself, and typically moves a centre by 0.1 eV, or by 0.3 for an early metal's d and 0.7 for a metal's p."}, "notes": ["Our DFT code projects the states on free atoms' orbitals, made orthogonal by Löwdin's method, and our own script averages over energy, so counts and shares are approximate.", "A shell's centre is the mean energy of the middle 80% of its filled states, over all its element's atoms, and its marks are the means around their 10% and 90% points. Its count includes its share of the bonds, so a formally empty shell has one too.", "Energies are from the valence-band top, and states are counted down to −17 eV. A shell may have gaps between its marks, so its centre is a mean and needn't be a level. Weight in a distant band can pull a mark far out, and the centre too.", "The shares of the highest filled and the lowest empty state are means over any states that are degenerate with them. Those within 0.3 eV can differ, since a flatter band nearby can outweigh that state.", "The rest of the states lies in shells that aren't named, such as most elements' outer s, or in no orbital, as between the atoms.", "These states are calculated without spin–orbit coupling, which would split In 5p."], "caution": "The crystal's structure or ground state is in some doubt; see the notes after the results.", "structure": {"cell": {"a": 6.621, "b": 6.616, "c": 15.142, "alpha": 82.13, "beta": 86.29, "gamma": 60.07}, "sites": [["In", "1a", 0, 0, 0], ["In", "1a", 0.0091, 0.5906, 0.264], ["In", "1a", 0.3469, 0.3472, 0.9921], ["In", "1a", 0.6628, 0.6847, 0.0001], ["In", "1a", 0.6723, 0.2617, 0.2645], ["Ga", "1a", 0.0199, 0.4212, 0.7505], ["Ga", "1a", 0.3372, 0.9304, 0.249], ["Ga", "1a", 0.3379, 0.7536, 0.6862], ["Ga", "1a", 0.6941, 0.8367, 0.556], ["Ga", "1a", 0.9822, 0.1927, 0.5559], ["S", "1a", -0.0007, 0.1048, 0.7134], ["S", "1a", 0.0096, 0.6334, 0.1009], ["S", "1a", 0.0376, 0.2099, 0.3242], ["S", "1a", 0.3306, 0.9848, 0.1016], ["S", "1a", 0.3356, 0.7121, 0.9119], ["S", "1a", 0.3377, 0.8529, 0.532], ["S", "1a", 0.3399, 0.6034, 0.3256], ["S", "1a", 0.3582, 0.4082, 0.7246], ["S", "1a", 0.6438, 0.9073, 0.3214], ["S", "1a", 0.6721, 0.0328, 0.9122], ["S", "1a", 0.6741, 0.3121, 0.101], ["S", "1a", 0.6777, 0.7643, 0.7134], ["S", "1a", 0.6825, 0.1749, 0.5033], ["S", "1a", 0.9959, 0.5193, 0.5048], ["S", "1a", 0.9999, 0.3695, 0.9123]], "relaxed_in": "r²SCAN+rVV10", "starting_structure": "a calculated one from the Alexandria database"}, "values": {"filled_shells": {"In 5s": {"electrons_per_atom": 0.9, "centre_eV": -6.81, "lower_mark_eV": -13.5, "upper_mark_eV": -4.0}, "In 5p": {"electrons_per_atom": 1.5, "centre_eV": null, "lower_mark_eV": null, "upper_mark_eV": -2.3}, "Ga 4s": {"electrons_per_atom": 1.0, "centre_eV": -7.44, "lower_mark_eV": -13.5, "upper_mark_eV": -3.9}, "Ga 4p": {"electrons_per_atom": 1.7, "centre_eV": null, "lower_mark_eV": null, "upper_mark_eV": -1.7}, "S 3p": {"electrons_per_atom": 4.6, "centre_eV": -2.76, "lower_mark_eV": -5.8, "upper_mark_eV": -0.7}}, "shares_within_0.3_eV_of_the_valence_band_top_percent": {"S 3p": 94, "Ga 4p": 2, "In 5p": 1, "the rest": 3}, "shares_within_0.3_eV_of_the_conduction_band_bottom_percent": {"In 5s": 39, "S 3p": 33, "Ga 4s": 5, "In 5p": 3, "Ga 4p": 3, "the rest": 18}, "shares_of_the_highest_filled_state_percent": {"S 3p": 97, "the rest": 3}, "shares_of_the_lowest_empty_state_percent": {"In 5s": 41, "S 3p": 28, "Ga 4s": 7, "Ga 4p": 2, "In 5p": 2, "the rest": 20}}, "ground_state": {"method": "r²SCAN+rVV10", "program": "our DFT code", "energy_above_hull_meV_per_atom": 51, "magnetic_order": "none"}, "notes_on_the_results": {"notes": ["Part of In 5p lies far down, among the s bands, which pull its lower mark down to −13.7 eV, and can pull its centre too, which comes out at −6.51 eV, so neither is given as a value.", "Part of Ga 4p lies far down, among the s bands, which pull its lower mark down to −13.1 eV, and can pull its centre too, which comes out at −6.05 eV, so neither is given as a value.", "The remaining notes are on the crystal's structure and ground state.", "The crystal lies 51 meV per atom above another structure of this formula, one from the Materials Project in space group Cmc2_1.", "At its size, the gap in r²SCAN+rVV10 is typically 20 to 40% too narrow, by our tests, and can be under half the real one."]}, "run_times": {"this_property": ["Our DFT code, r²SCAN+rVV10 single point with density of states (25 atoms, 75 k-points, 400-point k-mesh for the density of states): 4.3 min on 16 vCPUs (AMD EPYC)."]}}